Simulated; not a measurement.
{"subject": "a clean grain boundary", "material": "Au (fcc)", "boundary": "Σ99 (771)[1-10] symmetric tilt boundary", "method": "Plane-wave PAW DFT in our DFT code, at 0 K, without vibrations or spin–orbit coupling. The cell is a periodic bicrystal of 60 atoms, with two equivalent boundaries about 13 Å apart. r²SCAN relaxed its atoms (to 0.01 eV/Å, from a shaken start in place of the program's test for saddles) and its third vector, with the other two held at r²SCAN's bulk lattice. The boundary's energy is the bicrystal's excess over the perfect crystal, on the same k-points in the plane. The work of separation is the energy to part one boundary into two faces in the same repeat, so it has no plastic work and no larger reconstruction. The faces are as the cut leaves them, and may keep part of the boundary. r²SCAN relaxed the faces on a coarser mesh, and their energy is on the bicrystal's. The values in PBEsol and RPBE are single points on r²SCAN's structures, scaled evenly to each method's own bulk volume. The bicrystal's mesh has 88 k-points, a Gaussian smearing of 0.15 eV is extrapolated to none, and the smooth cutoff's middle is 450 eV in r²SCAN, 450 eV in PBEsol and 450 eV in RPBE. The search for lower electronic states was on for these energies.", "search": "Potentials only proposed the structures. 7,649 trials, many with annealing, varied the grains' slide and the boundary's number of atoms, in repeats of up to 2 coincidence cells. Most ran on the learned potential NEP89, and the learned potential PET-MAD ranked the best. The first two searches, which were independent, ended on the same energy. r²SCAN relaxed 3 candidates, and this is the lowest that ended soundly, or the simplest within 0.003 J/m² plus 0.7% of it. The cut is the weakest that the potential found among 43 flat and wavy ones, with the two weakest compared in r²SCAN.", "lab_check": "This sort missed its lab check, of clean boundaries in metals. The median of three of our higher-energy boundaries stood for a polycrystal. The energies were measured hot, and ours are at 0 K. Works of separation are unchecked.", "our_tests": "These are of samples from all our crystals. Of 62 boundaries searched again, about three times as long and from other seeds, 4 fell by 3 to 5% in energy and no other by over 1%. In 30, grains 1.7 times as thick changed the energy by 1.3% on average (at most 6.5%), and the excess volume by 0.03 Å (10% of its mean). Relaxing 13 again, with no symmetry and the program's own tolerances and test for saddles, left 12 within 0.5%, while one grain of the other transformed. On six, VASP's r²SCAN was within 3% of our DFT code's in the work of separation, and in the energy within 4%, or 0.003 J/m² for a twin of 0.02.", "doubts": ["Some of these results are doubtful; see the notes after them."], "geometry": {"relation": "The upper grain is the lower one turned by 180° about the boundary's normal.", "disorientation_deg": 11.5, "lower_grain's_directions": {"x": "[1-10]", "y": "[1 1 -14]"}, "r²SCAN_lattice_constants_A": [4.124, 4.124, 4.124], "in_series": ["symmetric tilt about [1-10], at 168.5° (the tilt angle, which is 0° on (001))"]}, "boundary_energy_J_m2": {"r²SCAN": 0.268, "PBEsol": 0.359, "RPBE": 0.224}, "work_of_separation_J_m2": {"r²SCAN": 1.75, "PBEsol": 2.0, "RPBE": 1.0}, "agreement": "The methods agree on the sign of the boundary's energy, and span 50% of r²SCAN's value. The methods agree on the sign of the work of separation, and span 57% of r²SCAN's value.", "r²SCAN_plain_faces": {"about": "r²SCAN relaxed the perfect crystal's slab, 14 Å thick or more and in its smallest repeat, at the flat cut on this plane that the potential found weakest. Where the grains' planes differ, it's the mean of their two slabs. The work to those faces is the work of that cleaving less the boundary's energy.", "work_of_cleaving_the_perfect_crystal_J_m2": 2.14, "work_of_separation_to_those_faces_J_m2": 1.87}, "r²SCAN_form": {"about": "A bond joins atoms within 3.52 Å. An atom is disturbed if its nearest shells, of twelve or more atoms, lie, as a root mean square, over a tenth of the shortest bond from their places in either grain. A hole's radius is the distance from its middle to the nearest nucleus. Counts are for one boundary.", "excess_volume_A3_per_A2": 0.25, "repeat_in_coincidence_cells": 1, "repeat's_area_A2": 42.3, "the_boundary's_plane_is": "a mirror", "disturbed_atoms_per_nm2": 11.8, "net_bonds_missing_per_nm2": 7.1, "bonds_cut_in_separation_per_nm2": 42.5, "shortest_distances_A": {"bicrystal": {"Au–Au": 2.69}, "bulk": {"Au–Au": 2.92}}, "roomiest_hole's_radius_A": {"bicrystal": 2.26, "bulk": 2.06}}, "r²SCAN_sites": {"about": "The 12 most disturbed of the boundary's unlike sites, and then the bulk's.", "columns": ["element", "height_over_the_boundary_A", "in_each_repeat", "bonds", "shortest_bond_A", "mean_bond_A", "voronoi_volume_A3", "bader_charge_e"], "rows": [["Au", 1.34, 2, 10, 2.69, 2.85, 18.0, -0.02], ["Au", 1.89, 2, 11, 2.79, 2.96, 19.3, 0.0], ["Au", 0.0, 1, 12, 2.92, 2.98, 18.8, 0.01], ["Au", 0.0, 1, 12, 2.85, 2.91, 17.4, -0.01], ["Au", 4.04, 2, 12, 2.73, 2.95, 18.0, 0.0], ["Au", 0.0, 1, 12, 2.91, 2.93, 17.7, 0.0], ["Au", 1.47, 2, 12, 2.88, 2.94, 18.0, 0.01], ["Au", 1.44, 2, 12, 2.86, 2.92, 17.6, 0.0], ["Au", 3.22, 2, 12, 2.83, 2.93, 17.6, 0.0], ["Au", 5.03, 2, 12, 2.84, 2.94, 17.8, 0.0], ["Au", 2.85, 2, 12, 2.8, 2.92, 17.6, 0.0], ["Au", 4.29, 2, 12, 2.82, 2.93, 17.8, 0.0], ["Au", "bulk", null, 12, 2.92, 2.92, 17.5, 0.0]]}, "r²SCAN_other_forms": [{"repeat_in_coincidence_cells": 1, "boundary_energy_J_m2": 0.278, "excess_volume_A3_per_A2": 0.26}, {"repeat_in_coincidence_cells": 1, "boundary_energy_J_m2": 0.285, "excess_volume_A3_per_A2": 0.21}], "r²SCAN_structure": {"about": "The relaxed bicrystal, in Cartesian Å. One boundary lies at z = 12.68, and the other at about 0.", "cell": [[2.916, 0.0, 0.0], [-1.458, 14.509, 0.0], [0.0, 0.0, 25.367]], "atoms": ["Au 0.00 13.83 0.00", "Au 1.46 7.68 0.00", "Au 1.46 3.49 0.00", "Au 0.00 9.84 1.34", "Au 0.00 5.61 1.44", "Au 0.00 1.43 1.47", "Au 1.46 12.16 1.89", "Au 1.46 7.82 2.85", "Au 1.46 3.59 2.91", "Au 0.00 14.19 3.22", "Au 0.00 10.19 4.04", "Au 0.00 5.83 4.29", "Au 0.00 1.75 4.56", "Au 1.46 12.43 5.03", "Au 1.46 8.24 5.62", "Au 1.46 3.90 5.84", "Au 1.46 0.00 6.34", "Au 0.00 10.61 6.84", "Au 0.00 6.27 7.07", "Au 0.00 2.08 7.65", "Au 1.46 12.76 8.12", "Au 1.46 8.68 8.40", "Au 1.46 4.32 8.64", "Au 1.46 0.32 9.46", "Au 0.00 10.92 9.78", "Au 0.00 6.69 9.84", "Au 0.00 2.35 10.79", "Au 1.46 13.07 11.21", "Au 1.46 8.90 11.25", "Au 1.46 4.67 11.34", "Au 1.46 0.68 12.68", "Au 0.00 6.83 12.68", "Au 0.00 11.02 12.68", "Au 1.46 4.67 14.03", "Au 1.46 8.90 14.12", "Au 1.46 13.07 14.15", "Au 0.00 2.35 14.57", "Au 0.00 6.69 15.53", "Au 0.00 10.92 15.59", "Au 1.46 0.32 15.91", "Au 1.46 4.32 16.73", "Au 1.46 8.68 16.97", "Au 1.46 12.76 17.25", "Au 0.00 2.08 17.71", "Au 0.00 6.27 18.30", "Au 0.00 10.61 18.53", "Au 1.46 0.00 19.03", "Au 1.46 3.90 19.52", "Au 1.46 8.24 19.75", "Au 1.46 12.43 20.34", "Au 0.00 1.75 20.80", "Au 0.00 5.83 21.08", "Au 0.00 10.19 21.32", "Au 0.00 14.19 22.14", "Au 1.46 3.59 22.46", "Au 1.46 7.82 22.52", "Au 1.46 12.16 23.48", "Au 0.00 1.43 23.90", "Au 0.00 5.61 23.93", "Au 0.00 9.84 24.02"]}, "notes_on_the_results": {"doubts": ["Few or none of the search's random starts led straight to this form, so a lower one may well exist.", "With all its atoms free, the cleaved cell's thin grains or its second boundary changed, and r²SCAN's work of separation was 1.50 J/m². So the half of it around that boundary was held, which can leave the work a few per cent high.", "On the final mesh the cleaved cell has a force of 0.3 eV/Å left, counting its held atoms.", "The grains are distorted even in their middles (an atom's neighbours lie up to 0.17 Å from their places), so the two boundaries interact. ", "Its other forms may differ from it only in their grains' thickness."]}, "run_times": ["search for the boundary's low forms, on the learned potential NEP89 (in LAMMPS) and the learned potential PET-MAD, 4 runs: 718 to 1,063 s each on 16 vCPUs (AMD EPYC, Intel Xeon).", "r²SCAN relaxation of the bulk, in our DFT code (1 atoms): 11 s on 16 vCPUs (AMD EPYC).", "r²SCAN relaxation of one form of the boundary, with single points of it and of the perfect crystal, in our DFT code, 3 runs (60 to 64 atoms): 312 to 556 s each on 16 vCPUs (AMD EPYC 9755, Intel Xeon).", "r²SCAN single points of the bicrystal and the perfect crystal, in our DFT code, 3 runs (32 to 64 atoms): 1,701 to 3,655 s each on 16 vCPUs (Intel Xeon, Intel Xeon Platinum 8488C).", "search for the weakest cut, on the learned potential PET-MAD, 2 runs (60 atoms): 44 to 57 s each on 16 vCPUs (Intel Xeon).", "r²SCAN relaxation and single point of the cleaved cell, in our DFT code, 4 runs (34 to 60 atoms): 971 to 2,034 s each on 16 vCPUs (AMD EPYC, Intel Xeon).", "PBEsol relaxation of the bulk, in our DFT code (1 atoms): 11 s on 16 vCPUs (AMD EPYC).", "PBEsol single points of the bicrystal and the perfect crystal, in our DFT code (31 atoms): 1,578 s on 16 vCPUs (Intel Xeon).", "PBEsol single point of the cleaved cell, in our DFT code (60 atoms): 1,841 s on 16 vCPUs (Intel Xeon).", "RPBE relaxation of the bulk, in our DFT code (1 atoms): 11 s on 16 vCPUs (AMD EPYC).", "RPBE single points of the bicrystal and the perfect crystal, in our DFT code (31 atoms): 634 s on 16 vCPUs (Intel Xeon).", "RPBE single point of the cleaved cell, in our DFT code (60 atoms): 820 s on 16 vCPUs (AMD EPYC).", "search for the perfect crystal's weakest flat cut, on the learned potential PET-MAD (34 atoms): 27 s on 8 vCPUs (AMD EPYC)."]}